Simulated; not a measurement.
{"formula": "Y6Pd5Cu", "space_group": "Cmmm", "property": "relaxed structure and formation energy", "method": {"name": "r²SCAN", "program": "dft", "known_error": "On alloys and other crystals with few anions or none in our tests, it missed measured formation enthalpies by 0.05 eV per atom and volumes by 1.5% on average. Its competing phases and elements may have used any of our builds. Put on one zero, their energies agreed within 0.13 meV per atom in nine of ten, but about one magnetic run in fifty ended in another state."}, "notes": ["A learned potential took the relaxation's first steps, and DFT finished it. No distortion of lower symmetry was looked for, except any that an order of spins or orbitals brings, so the crystal may be unstable against one.", "The hull is built from a list of measured and predicted phases of these elements, in the same method. Most of those were relaxed by a learned potential and then loosely by DFT, which in a few left the potential's cell as it was.", "In our tests the cohesive energies of 22 transition metals missed by 0.4 eV per atom on average, and a compound carries its elements' errors in proportion.", "The states at the Fermi level are averaged over about 0.1 eV.", "A label such as Y1 counts that element's sites, in the structure's order.", "The formation energy is relative to hcp Y (ferromagnetic in r²SCAN, unlike the real metal; the moments lower that metal by about 40 meV per Y atom), fcc Pd (ferromagnetic in r²SCAN, unlike the real metal; the moments lower that metal by about 10 meV per Pd atom) and fcc Cu.", "Our list of phases has no other structure of this formula, so none was compared."], "structure": {"cell": {"a": 4.938, "b": 14.831, "c": 6.989}, "sites": [["Y", "4k", 0, 0, 0.2502], ["Y", "8n", 0, 0.3339, 0.2503], ["Pd", "2b", 0.5, 0, 0], ["Pd", "4i", 0, 0.1687, 0], ["Pd", "4j", 0, 0.1656, 0.5], ["Cu", "2c", 0.5, 0, 0.5]], "relaxed_in": "r²SCAN", "before_relaxation": {"source": "a calculated one from the Alexandria database", "space_group": "Cmmm", "cell": {"a": 4.98, "b": 14.898, "c": 7.042}, "sites": [["Y", "4k", 0, 0, 0.2504], ["Y", "8n", 0, 0.334, 0.2505], ["Pd", "2b", 0.5, 0, 0], ["Pd", "4i", 0, 0.1686, 0], ["Pd", "4j", 0, 0.1657, 0.5], ["Cu", "2c", 0.5, 0, 0.5]]}}, "values": {"formation_energy_eV_per_atom": -0.775, "energy_above_hull_meV_per_atom": 36, "cohesive_energy_eV_per_atom": 4.87, "band_gap_eV": 0.0, "states_at_fermi_level_per_eV_per_atom": 0.6, "unenhanced_sommerfeld_coefficient_mJ_per_K2_per_mol_of_atoms": 1.41, "density_g_per_cm3": 7.33, "volume_Å3_per_atom": 21.33, "magnetic_order": "none", "dimensions_of_bonding": 3, "is_polar": false, "nearest_neighbours_Å": {"Y–Pd": 3.01, "Y–Cu": 3.02}, "neighbours": {"Y1": "6 Pd (2 at 3.01, 2 at 3.03 and 2 at 3.05 Å), 2 Cu at 3.02 Å and 6 Y (5 at 3.49 and 1 at 3.50 Å)", "Y2": "7 Pd at 3.01 to 3.05 Å, 1 Cu at 3.02 Å and 6 Y (3 at 3.49, 1 at 3.50 and 2 at 3.51 Å)", "Pd1": "8 Y (4 at 3.02 and 4 at 3.03 Å), 2 Cu at 3.49 Å and 4 Pd at 3.51 Å", "Pd2": "8 Y (2 at 3.01, 4 at 3.03 and 2 at 3.05 Å) and 6 Pd (2 at 3.45, 2 at 3.49 and 2 at 3.51 Å)", "Pd3": "8 Y (2 at 3.01, 4 at 3.02 and 2 at 3.05 Å), 2 Cu at 3.48 Å and 4 Pd (2 at 3.49 and 2 at 3.52 Å)", "Cu": "8 Y at 3.02 Å and 6 Pd (4 at 3.48 and 2 at 3.49 Å)"}, "lowest_mixture_of_other_formulas": [{"formula": "YPd", "space_group": "Cmcm", "share_of_atoms": 0.667, "formation_energy_eV_per_atom": -0.921, "structure_is_from": "the Materials Project"}, {"formula": "Y2PdCu", "space_group": "P2_1/m", "share_of_atoms": 0.333, "formation_energy_eV_per_atom": -0.591, "structure_is_from": "OQMD"}], "energy_above_that_mixture_meV_per_atom": 36}, "notes_on_the_results": {"notes": ["No lower state came from starting with parallel spins."]}, "run_times": {"relaxation_and_ground_state": ["The learned potential PET-MAD, first guess at the structure, which DFT may not use (12 atoms): 15 s on 4 vCPUs (AMD EPYC).", "r²SCAN single point, 4 runs (12 atoms): from 12 s (144 k-points, light settings) to 22 s (144 k-points, spin-polarised, light settings) on 4 vCPUs (AMD EPYC), summing to 74 s.", "r²SCAN single point (12 atoms, 360 k-points): 11 s on 16 vCPUs (AMD EPYC).", "r²SCAN relaxation, 2 runs (12 atoms): 12 s (144 k-points, 4 steps) and 17 s (360 k-points, 3 steps) on 16 vCPUs (AMD EPYC).", "r²SCAN single point with band energies (12 atoms, 200 k-points, bands at 190 k-points): 21 s on 16 vCPUs (AMD EPYC).", "Together these used 22 vCPU-minutes."]}}